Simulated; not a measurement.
{"formula": "Ag3WCl8", "space_group": "C222", "property": "Bader charges", "method": {"name": "r²SCAN+U+rVV10 (U = 3 eV on W), with Bader's analysis of the density", "program": "our DFT code", "known_error": "In our tests on over 100 crystals, our DFT code's and VASP's mean charges of an element differed by 0.01 e in the median, and by about 0.3 e at most, in perchlorates, where our DFT code's match a calculation with all the electrons."}, "notes": ["Sites are numbered by element in the order of the structure's list, and are given only where an element's atoms differ by 0.05 e or more.", "A Bader charge is not an oxidation state: in a salt it's usually smaller, and in an alloy it also counts how the atoms share the space.", "Our own script averages the atoms' charges, and gives any maximum of the density on a bond between two like atoms of a non-metal or metalloid to those atoms.", "The values leave out spin–orbit coupling.", "The remaining notes are on the crystal's structure and ground state.", "The magnetic orders were compared without spin–orbit coupling, which is strong on W, and can change which is lowest.", "r²SCAN+U+rVV10 can choose the wrong magnetic order, or give one to a crystal that really has none.", "A U can give moments to a compound with one d electron that really has none, as it does the metal SrVO₃, and VO₂, whose ions really pair."], "caution": "The crystal's structure or ground state is in some doubt; see the notes after the results.", "values": {"mean_charges_e": {"Ag": 0.6, "W": 2.35, "Cl": -0.52}, "charges_of_unlike_sites_e": {"Ag1": 0.56, "Ag2": 0.61, "Cl1": -0.54, "Cl2": -0.46, "Cl3": -0.54}, "mean_basin_volumes_Å3": {"Ag": 20.6, "W": 11.8, "Cl": 28.5}}, "structure": {"cell": {"a": 8.859, "b": 8.246, "c": 8.306}, "sites": [["Ag", "2a", 0, 0, 0], ["Ag", "4k", 0.25, 0.25, 0.8719], ["W", "2d", 0, 0, 0.5], ["Cl", "4g", 0, 0.3007, 0], ["Cl", "4h", 0, 0.2762, 0.5], ["Cl", "8l", 0.1936, 0.0115, 0.3007]], "relaxed_in": "r²SCAN+U+rVV10 (U = 3 eV on W)", "starting_structure": "a calculated one from the Alexandria database"}, "ground_state": {"method": "r²SCAN+U+rVV10", "program": "our DFT code", "energy_above_hull_meV_per_atom": 55, "magnetic_order": "ferromagnetic", "kind_of_order_is_decided_in_this_method": false}, "notes_on_the_results": {"notes": ["The remaining notes are on the crystal's structure and ground state.", "The magnetic order is undecided, since the lowest states are too close to rank with confidence.", "The gap depends on the order: in r²SCAN+U+rVV10 and on the same k-points, another state, with opposed spins and no net moment, has a gap that is 0.11 eV wider.", "The gap in r²SCAN+U+rVV10 may be too narrow, but a U on Mo or W can also open a gap in a crystal that is really a metal."]}, "run_times": {"this_property": ["Our DFT code, r²SCAN+U+rVV10 single point with Bader charges (12 atoms, 144 k-points, spin-polarised): 51 s on 16 vCPUs (Intel Xeon)."]}}